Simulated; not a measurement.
{"formula": "LaCuO2", "space_group": "R-3m", "property": "refractive index and optical absorption", "method": {"name": "r²SCAN by independent particles, moved to HSE06's gap, without excitons, local fields, phonons or spin–orbit coupling", "program": "dft", "known_error": "In our tests on 54 crystals with direct gaps over 1.2 eV, it missed the refractive index measured below the gap by 3% on average, while Abbe numbers were about a quarter too high, and absorption near the edge was often only half the measured."}, "notes": ["r²SCAN misplaces the f levels of La, so the transitions from or to them are unreliable.", "The onsets share the error of HSE06's gap. In our tests on 80 compounds of Cu or Ag, HSE06 missed the measured gap by 0.35 eV on average, and was usually too narrow.", "Coordinates of k are in the reciprocal axes of the conventional cell.", "The remaining notes are on the crystal's structure and ground state.", "r²SCAN binds monovalent Cu in oxides too weakly against divalent Cu and the metal, by about 0.1 eV for each Cu atom in our test against measurement. So it makes Cu₂O unstable against CuO and Cu, though the real one is stable.", "r²SCAN puts Cu's and Ag's filled d levels too high, so such a compound's gap is typically 0.8 to 1.5 eV too narrow, and can close."], "caution": "Some of these results are doubtful; see the notes after them.", "values": {"refractive_index_at_long_wavelengths": 2.03, "electronic_permittivity": 4.14, "refractive_index_at_589_nm": 2.11, "refractive_index_at_589_nm_by_polarisation": {"across c": 2.16, "along c": 2.01}, "birefringence_at_long_wavelengths": 0.12, "birefringence_at_589_nm": 0.152, "abbe_number": 17, "onset_of_direct_absorption_at_1_per_μm_eV": 3.99, "onset_above_band_gap_eV": 0.12, "onset_of_direct_absorption_at_10_per_μm_eV": 4.2, "direct_absorption_at_589_nm_per_μm": 0, "efficiency_of_an_ideal_solar_cell_0.5_μm_thick_by_direct_absorption_percent": 0.0}, "structure": {"cell": {"a": 3.852, "c": 16.89}, "sites": [["La", "3a", 0, 0, 0], ["Cu", "3b", 0, 0, 0.5], ["O", "6c", 0, 0, 0.3937]], "relaxed_in": "r²SCAN", "starting_structure": "a measured one from the Crystallography Open Database"}, "ground_state": {"method": "r²SCAN", "program": "dft", "energy_above_hull_meV_per_atom": 19, "magnetic_order": "none"}, "notes_on_the_results": {"notes": ["Every transition is moved up by 1.18 eV, which makes the least direct gap 3.93 eV, as in HSE06. The band gap in HSE06 is 3.87 eV, and without phonons nothing is absorbed between the two.", "The transition across r²SCAN's least direct gap, at the zone-boundary point k = (0.5, 0, 0.5), is weak: its Kane energy 2|p|²/m is 0.21 eV, as a mean over polarisations (0.08 across c and 0.48 along c). That is summed over the 2 transitions within about 0.03 eV of the lowest. The first transition at that point whose mean Kane energy is 1 eV or more lies 0.25 eV higher.", "Some polarisation reaches 1 per μm at 3.96 eV, and at 4.09 eV all of them do, a spread of 0.14 eV. By axis, it is first reached at 4.09 eV across c and 3.96 eV along c.", "Up to 11 eV, the mean ε₂, smoothed, has peaks of 7.0 at 4.7 eV and 4.1 at 9.4 eV.", "Spin–orbit coupling, which is left out, narrows the band gap by 0.06 eV, and may move the onsets by as much."]}, "run_times": {"this_property": ["HSE06 single point with band energies (4 atoms, 196 k-points, bands at 1 k-point): 13 s on 16 vCPUs (AMD EPYC).", "r²SCAN single point with independent-particle optics, 2 runs (4 atoms, 256 k-points): 6 s (1 k-point for the optics, 20 empty bands) and 2.0 min (28 empty bands) on 4 vCPUs (AMD EPYC).", "Together these used 12 vCPU-minutes."]}}